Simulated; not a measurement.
{"formula": "La2Au4Zn3Ge", "space_group": "P-4m2", "property": "electric field gradients and quadrupole couplings", "method": {"name": "r²SCAN", "program": "dft", "known_error": "These runs use's own PAW data, which differ from the ground state's."}, "notes": ["The gradients are for atoms at rest. Vzz is the tensor's principal value of largest size. A coupling is the size of eQVzz/h, for the isotope's tabulated quadrupole moment Q (Stone, IAEA, INDC(NDS)-0833, 2021). A site's number counts its element's sites in the structure's order.", "Spin–orbit coupling is left out, which can move the gradients at and beside Au. In our tests it moved some heavy elements' by next to nothing, and Bi's in Bi₂Se₃ by over half."], "caution": "Some of these results are doubtful; see the notes after them.", "structure": {"cell": {"a": 4.498, "c": 10.235}, "sites": [["La", "2g", 0, 0.5, 0.2519], ["Au", "1a", 0, 0, 0], ["Au", "1b", 0.5, 0.5, 0], ["Au", "2g", 0, 0.5, 0.6289], ["Zn", "1c", 0.5, 0.5, 0.5], ["Zn", "2g", 0, 0.5, 0.8748], ["Ge", "1d", 0, 0, 0.5]], "relaxed_in": "r²SCAN", "starting_structure": "a calculated one from the Alexandria database"}, "values": {"sites": {"La": {"Vzz_1e21_V_per_m2": 4.18, "asymmetry": 0.48, "isotope": "139La", "quadrupole_coupling_size_MHz": 20.8, "highest_NQR_line_MHz": 4.36}, "Au1": {"Vzz_1e21_V_per_m2": 6.97, "asymmetry": 0.0, "Vzz_axis": "along c", "isotope": "197Au", "quadrupole_coupling_size_MHz": 92.2, "highest_NQR_line_MHz": 46.1}, "Au2": {"Vzz_1e21_V_per_m2": 9.24, "asymmetry": 0.0, "Vzz_axis": "along c", "isotope": "197Au", "quadrupole_coupling_size_MHz": 122, "highest_NQR_line_MHz": 61.1}, "Au3": {"Vzz_1e21_V_per_m2": 7.39, "asymmetry": 0.11, "Vzz_axis": "at right angles to c", "isotope": "197Au", "quadrupole_coupling_size_MHz": 97.7, "highest_NQR_line_MHz": 49.0}, "Zn1": {"Vzz_1e21_V_per_m2": -2.83, "asymmetry": 0.0, "isotope": "67Zn", "quadrupole_coupling_size_MHz": 8.33, "highest_NQR_line_MHz": 2.5}, "Zn2": {"Vzz_1e21_V_per_m2": -2.58, "asymmetry": 0.12, "isotope": "67Zn", "quadrupole_coupling_size_MHz": 7.6, "highest_NQR_line_MHz": 2.27}, "Ge": {"Vzz_1e21_V_per_m2": -4.85, "asymmetry": 0.0, "isotope": "73Ge", "quadrupole_coupling_size_MHz": 23.0, "highest_NQR_line_MHz": 3.83}}}, "ground_state": {"method": "r²SCAN", "program": "dft", "energy_above_hull_meV_per_atom": 56, "magnetic_order": "none"}, "notes_on_the_results": {"notes": ["By Löwdin's projections in the DFT code, Au1's d orbitals hold 9.73 electrons, and dxy + dx²−y² − (dxz + dyz)/2 − dz² is +0.02, with z along the axis of Vzz; Au2's d orbitals hold 9.73 electrons, and dxy + dx²−y² − (dxz + dyz)/2 − dz² is +0.02, with z along the axis of Vzz; Au3's d orbitals hold 9.61 electrons, and dxy + dx²−y² − (dxz + dyz)/2 − dz² is −0.02, with z along the axis of Vzz. These counts move charge from anions to cations, so they compare only between sites with like neighbours, and to about 0.03 electron. A positive imbalance makes Vzz more positive, but uneven p orbitals, which aren't counted, often outweigh it.", "The gradient at Au1, Au2 and Au3 is less sure than the known error says. Those of linear gold(I) were 11 to 38% too small, and those of square-planar gold(III) up to 1.9 mm/s off, most of all where the measured one is near zero.", "At La, Zn1, Zn2 and Ge, a coarser mesh of k-points may change the gradient by up to a quarter, or by 0.04 × 10²¹ V/m² where it is small."]}, "run_times": {"this_property": ["r²SCAN single point with electric field gradients (10 atoms, 1,960 k-points): 3.4 min on 4 vCPUs (Intel Xeon).", "r²SCAN single point with electric field gradients on a coarser k-mesh as a check (10 atoms, 968 k-points): 3.0 min on 4 vCPUs (Intel Xeon).", "r²SCAN single point (10 atoms, 432 k-points): 58 s on 4 vCPUs (AMD EPYC).", "Together these used 29 vCPU-minutes."]}}